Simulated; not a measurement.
{"formula": "Na2LiPaSe4", "space_group": "P2/m", "property": "relaxed structure and formation energy", "method": {"name": "r²SCAN+rVV10", "program": "dft", "known_error": "On compounds of Pa to Cm in our tests, with or without rVV10, it missed over 50 measured formation enthalpies by 0.07 to 0.08 eV per atom and 147 volumes by 2.2% on average. Its competing phases and elements may have used any of our builds. Put on one zero, their energies agreed within 0.13 meV per atom in nine of ten, but about one magnetic run in fifty ended in another state."}, "notes": ["A learned potential took the relaxation's first steps, and DFT finished it. No distortion of lower symmetry was looked for, except any that an order of spins or orbitals brings, so the crystal may be unstable against one.", "The values with spin–orbit coupling rest on a further run, with no atom moved. All the others leave it out. With Pa to Cm we haven't tested the coupling's effect on the formation energy against measurement, and it can differ much between functionals and between programs.", "The hull is built from a list of measured and predicted phases of these elements, in the same method. Most of those were relaxed by a learned potential and then loosely by DFT, which in a few left the potential's cell as it was.", "In our tests the cohesive energies of Th to Cm missed by up to 1 eV per atom.", "A label such as Na1 counts that element's sites, in the structure's order.", "The formation energy is relative to bcc Na, bcc Li, tetragonal Pa and trigonal Se.", "Our list of phases has no other structure of this formula, so none was compared.", "Few compounds of Pa have been made, so a missing competing phase is likelier than usual.", "Protactinium has no stable isotope, so this crystal is radioactive.", "The gap in r²SCAN+rVV10 is typically 20 to 30% too narrow, by our tests.", "With spin–orbit coupling a gap in r²SCAN+rVV10 is usually too narrow, so it needn't be nearer the real one than the gap without."], "values": {"formation_energy_eV_per_atom": -1.497, "energy_above_hull_meV_per_atom": 23, "cohesive_energy_eV_per_atom": 4.19, "band_gap_eV": 1.38, "gap_is_direct": false, "least_direct_gap_eV": 1.41, "density_g_per_cm3": 5.15, "volume_Å3_per_atom": 24.19, "magnetic_order": "none", "formation_energy_with_spin_orbit_eV_per_atom": -1.506, "band_gap_with_spin_orbit_eV": 1.19, "least_direct_gap_with_spin_orbit_eV": 1.22, "dimensions_of_bonding": 3, "is_polar": false, "nearest_neighbours_Å": {"Pa–Se": 2.68, "Li–Se": 2.74, "Na–Se": 2.93}, "neighbours": {"Na1": "6 Se (2 at 2.98 and 4 at 3.02 Å) [NaSe₆ octahedron, angles 85 to 95°]", "Na2": "6 Se (2 at 2.93 and 4 at 2.99 Å) [NaSe₆ octahedron, angles 83 to 97°]", "Li": "6 Se (2 at 2.74 and 4 at 2.87 Å) [LiSe₆ octahedron, angles 87 to 93°]", "Pa": "6 Se (2 at 2.68 and 4 at 2.83 Å) [PaSe₆ octahedron, angles 85 to 95°]", "Se1": "1 Pa at 2.68 Å, 2 Li at 2.87 Å and 3 Na (1 at 2.98 and 2 at 2.99 Å)", "Se2": "1 Li at 2.74 Å, 2 Pa at 2.83 Å and 3 Na (1 at 2.93 and 2 at 3.02 Å)"}, "lowest_mixture_of_other_formulas": [{"formula": "Na3PaSe4", "space_group": "P2/c", "share_of_atoms": 0.667, "formation_energy_eV_per_atom": -1.528, "structure_is_by_analogy": true}, {"formula": "Li3PaSe4", "space_group": "P2/c", "share_of_atoms": 0.333, "formation_energy_eV_per_atom": -1.506, "structure_is_from": "Alexandria"}], "energy_above_that_mixture_meV_per_atom": 23}, "structure": {"cell": {"a": 6.837, "b": 4.17, "c": 7.143, "beta": 108.16}, "sites": [["Na", "1a", 0, 0, 0], ["Na", "1e", 0.5, 0.5, 0], ["Li", "1f", 0, 0.5, 0.5], ["Pa", "1g", 0.5, 0, 0.5], ["Se", "2m", 0.2535, 0, 0.7273], ["Se", "2n", 0.2579, 0.5, 0.2739]], "relaxed_in": "r²SCAN+rVV10", "before_relaxation": {"source": "a calculated one from the Alexandria database", "space_group": "P2/m", "cell": {"a": 6.907, "b": 4.216, "c": 7.255, "beta": 107.91}, "sites": [["Na", "1a", 0, 0, 0], ["Na", "1e", 0.5, 0.5, 0], ["Li", "1f", 0, 0.5, 0.5], ["Pa", "1g", 0.5, 0, 0.5], ["Se", "2m", 0.2534, 0, 0.7246], ["Se", "2n", 0.2609, 0.5, 0.2783]]}}, "notes_on_the_results": {"notes": ["Through its 6 Se, Na1 shares edges with 6 Na, 4 Li and 2 Pa, and corners with 6 Pa. Through its 6 Se, Na2 shares edges with 6 Na, 2 Li and 4 Pa, and corners with 6 Li. Through its 6 Se, Li shares edges with 6 Na, 2 Li and 4 Pa, and corners with 6 Na. Through its 6 Se, Pa shares edges with 6 Na, 4 Li and 2 Pa, and corners with 6 Na.", "No moments survive from a start with parallel spins.", "The band gap is indirect, from a point near k = (0.32, 0.17, 0.35) to the zone-boundary point k = (0.5, 0.5, −0.5). The least direct gap lies at the zone-boundary point k = (0.5, 0.5, −0.5). Here k is in the reciprocal axes of the conventional cell."]}, "run_times": {"relaxation_and_ground_state": ["The learned potential PET-MAD, first guess at the structure, which DFT may not use (8 atoms): 13 s on 4 vCPUs (Intel Xeon).", "r²SCAN+rVV10 single point, 3 runs (8 atoms): from 7 s (32 k-points) to 20 s (210 k-points) on 4 vCPUs (Intel Xeon), summing to 42 s.", "r²SCAN+rVV10 relaxation (8 atoms, 54 k-points, 6 steps): 16 s on 4 vCPUs (Intel Xeon).", "r²SCAN+rVV10 single point with band energies (8 atoms, 54 k-points, bands at 115 k-points): 14 s on 16 vCPUs (Intel Xeon).", "r²SCAN+rVV10 single point with band energies, 2 runs (8 atoms, 54 k-points): 11 s (bands at 30 k-points) and 14 s (bands at 40 k-points) on 4 vCPUs (Intel Xeon).", "r²SCAN+rVV10+SOC single point with band energies, 2 runs (8 atoms, 32 k-points): 4 s (bands at 13 k-points) and 6 s (with a search for the band edges over many further k-points) on 16 vCPUs (AMD EPYC).", "Together these used 13 vCPU-minutes."]}}